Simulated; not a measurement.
{"formula": "C6H14N4O2", "space_group": "C2/c", "property": "Bader charges", "method": {"name": "r²SCAN+rVV10, with Bader's analysis of the density", "program": "our DFT code", "known_error": "In our tests on over 100 crystals, our DFT code's and VASP's mean charges of an element differed by 0.01 e in the median, and by about 0.3 e at most, in perchlorates, where our DFT code's match a calculation with all the electrons."}, "notes": ["Sites are numbered by element in the order of the structure's list, and are given only where an element's atoms differ by 0.05 e or more.", "A Bader charge is not an oxidation state: in a salt it's usually smaller, and in an alloy it also counts how the atoms share the space.", "Our own script averages the atoms' charges, and gives any maximum of the density on a bond between two like atoms of a non-metal or metalloid to those atoms.", "The remaining notes are on the crystal's structure and ground state.", "In a crystal of molecules, the gap in r²SCAN+rVV10 was typically 35 to 45% narrower than by G₀W₀ in our tests."], "caution": "The crystal's structure or ground state is in some doubt; see the notes after the results.", "values": {"mean_charges_e": {"C": 0.81, "H": 0.22, "O": -1.3, "N": -1.32}, "charges_of_unlike_sites_e": {"C1": 0.03, "C2": 0.39, "C3": 2.01, "H1": 0.03, "H2": 0.01, "H3": 0.01, "H4": 0.46, "H5": 0.02, "H6": 0.49, "H7": 0.5}, "mean_basin_volumes_Å3": {"C": 6.4, "H": 4.9, "O": 16.1, "N": 14.8}}, "structure": {"cell": {"a": 12.161, "b": 7.361, "c": 9.122, "beta": 103.33}, "sites": [["C", "8f", 0.0206, 0.0781, 0.0538], ["C", "8f", 0.0796, 0.2227, 0.9814], ["C", "8f", 0.1624, 0.476, 0.5446], ["H", "8f", 0.022, 0.2752, 0.88], ["H", "8f", 0.0511, 0.1398, 0.4106], ["H", "8f", 0.0791, 0.0262, 0.1552], ["H", "8f", 0.1086, 0.361, 0.1937], ["H", "8f", 0.1522, 0.1627, 0.9467], ["H", "8f", 0.1938, 0.3779, 0.7594], ["H", "8f", 0.2384, 0.2379, 0.6259], ["O", "8f", 0.1732, 0.455, 0.4118], ["N", "8f", 0.1166, 0.3709, 0.086], ["N", "8f", 0.1956, 0.3483, 0.6513]], "relaxed_in": "r²SCAN+rVV10", "starting_structure": "a measured one from the Crystallography Open Database"}, "ground_state": {"method": "r²SCAN+rVV10", "program": "our DFT code", "energy_above_hull_meV_per_atom": 60, "magnetic_order": "none"}, "notes_on_the_results": {"notes": ["The remaining notes are on the crystal's structure and ground state.", "Its volume ends 7% smaller and its cell's a ends 7% shorter than in the measured structure from which it began. The calculation leaves out thermal and zero-point expansion."]}, "run_times": {"this_property": ["Our DFT code, r²SCAN+rVV10 single point with Bader charges (52 atoms, 100 k-points): 21 s on 16 vCPUs (AMD EPYC)."]}}